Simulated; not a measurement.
{"formula": "Ba2TeSe2", "space_group": "I4/mmm", "property": "point defect", "of": {"defect": "Se vacancy"}, "method": {"name": "r²SCAN+rVV10 supercell at one k-point, searched from several starting structures in PBEsol, corrected for its size, and set against HSE06's band edges", "program": "VASP 6.6.1, with our DFT code for the band edges and the permittivity, and pydefect 0.10.1 for the correction", "known_error": "Seven anion vacancies' levels were 0.6 eV from measured ones on average; formation energies were 0.5 eV off for Schottky and Frenkel pairs, nearly all in halides, and a like calculation of neutral oxygen vacancies was 0.8 eV off."}, "notes": ["Charges from +2 to −2 were calculated, in a supercell of 50 atoms whose images lie 11.0 Å apart. There, at one mean-value k-point, away from Γ, VASP relaxed twelve defect structures with PBEsol, and then, with r²SCAN+rVV10, the best at each charge that the defect held. A relaxation stops, often at its first step in the second functional, once it is predicted to gain under 4 meV more in the first or 8 meV in the second, and that gain is counted. One that runs out of steps may have up to 50 meV left. The size correction (after Kumagai and Oba) uses a static permittivity of 12 to 27 by axis.", "The remaining notes are on the crystal's structure and ground state.", "The gap in r²SCAN+rVV10 is typically 20 to 30% too narrow, by our tests."], "caution": "Some of these results are doubtful; see the notes after them.", "values": {"host_band_gap_eV": 1.97, "stable_charges": [2, 0], "further_charges_may_be_stable": true, "transition_levels": [{"charges": "+2/0", "above_valence_band_eV": 0.16, "below_conduction_band_eV": 1.81}], "formation_energy_with_fermi_level_at_valence_band_top_eV": {"+2": 0.83, "+1": 1.03, "0": 1.15}, "formation_energy_with_fermi_level_in_mid_gap_eV": 1.15, "growth_for_these_energies": {"favours_the_defect": "most", "chemical_potentials_from_elements_at_0_K_eV": {"Se": -0.45}, "in_equilibrium_with": ["the phases into which the crystal would decompose, in its place", "elemental Te", "solid BaSe from the Materials Project", "solid BaTe₃ from the Materials Project"]}, "opposite_growth": {"chemical_potentials_from_elements_at_0_K_eV": {"Se": -0.19}, "in_equilibrium_with": ["the phases into which the crystal would decompose, in its place", "elemental Te", "solid BaSe from the Materials Project", "solid BaTeSe₃ (structure by analogy)"], "adds_to_formation_energy_eV": 0.26}, "capture_of_a_carrier": {"charge_before": 2, "captures": "electron", "zero_phonon_line_eV": 1.77, "relaxation_energy_eV": 0.97, "mean_phonon_energy_meV": 18, "huang_rhys_factor": 53.9, "classical_barrier_to_nonradiative_capture_eV": 0.17, "emission_peak_if_radiative_eV": 0.8, "emission_width_at_300_K_eV": 0.54}}, "structure": {"cell": {"a": 4.527, "c": 16.624}, "sites": [["Ba", "4e", 0, 0, 0.3676], ["Te", "2a", 0, 0, 0], ["Se", "4e", 0, 0, 0.1709]], "relaxed_in": "r²SCAN+rVV10", "starting_structure": "a calculated one from the Alexandria database"}, "ground_state": {"method": "r²SCAN+rVV10", "program": "our DFT code", "energy_above_hull_meV_per_atom": 30, "magnetic_order": "none"}, "notes_on_the_results": {"notes": ["Aligned by the mean electrostatic potential, HSE06's valence-band top lies 0.29 eV below r²SCAN+rVV10's, and its conduction-band bottom 0.19 eV above r²SCAN+rVV10's, whose gap is 1.49 eV with the supercell's settings. These values leave out spin–orbit coupling, which narrows the ground state's gap by 0.09 eV. Unless it is said below, a deep level stays put while those edges move, so its depth changes by that edge's shift.", "The level (+2/0) takes more than one electron at once, but there the charge +1 lies 0.04 eV higher, so near that a negative U isn't shown.", "At a charge of 0, one Te atom nearby moves 2.4 Å, into the empty site, and then has 5 Ba at 3.33 to 3.56 Å. At a charge of +2, one Se atom nearby moves 1.1 Å towards the site, and then has 1 Te at 2.59 Å.", "These energies put the crystal 30 meV per atom above its competing phases of other formulas, so it is taken as level with them, which narrows the chemical potentials' range or fixes them.", "At a charge of +2 the defect can capture an electron from the conduction-band bottom, which frees 1.77 eV. The atoms then move, by 8.8 amu^½ Å in mass-weighted distance, and give 0.97 eV to phonons, so the emission peaks at 0.80 eV. Of that relaxation, 0.16 eV is the correction for the cell's size, mostly for the ions' polarisation beyond it. The motion and its forces are only those within the cell. By the forces that set off that motion, the phonons' mean energy is 18 meV, and so the Huang–Rhys factor is 54. That makes the band 0.31 eV wide at half its height in the cold, and 0.54 eV at 300 K. The two states' parabolas cross 0.17 eV up, which is the classical barrier to capture without light. Any error in HSE06's gap passes into these energies. This capture is at the level (+2/+1), 0.20 eV above the valence-band top and 1.77 eV below the conduction-band bottom. That isn't among the levels above, since the state at a charge of +1 misses being stable by 0.04 eV where it comes nearest. In that state, with one unpaired electron and 85% of the atoms' spin on one Te and one Se, its nearest Te (at first 2.84 Å away) moves about 0.7 Å inwards, and its 5 nearest Ba (at first 3.27 Å away) move by 0.1 to 0.3 Å outwards. Stiff modes rule the phonons' mean energy, so the Huang–Rhys factor is a lower bound. The electron is taken from its band's edge, though by this method it first traps itself in this crystal, by 0.31 eV, which would lower the zero-phonon line by as much. In our tests in GaN, this method's emission peaks were 0.15 to 0.9 eV too low.", "That near the valence-band top, and at so high a charge, (+2/0) may not lie in the gap at all, given the error of the correction for the cell's size.", "The level (+2/0) lies inside r²SCAN's own valence band, and would leave the gap if it moved with that edge to HSE06's. At a charge of 0 it has in effect become Te on Se's site beside a vacancy of Te. No barrier to that change was calculated, so a plain vacancy may persist, with other levels. Only the nearest neighbours are listed, so longer bonds may be left out."]}, "run_times": {"this_property": ["Our DFT code, r²SCAN single point, 2 runs (5 atoms): 6 s (75 k-points) and 6 s (243 k-points) on 4 vCPUs (AMD EPYC).", "Our DFT code, r²SCAN single point with band energies, 3 runs (5 atoms, 75 k-points): from 7 s (bands at 16 k-points) to 11 s (bands at 56 k-points) on 4 vCPUs (AMD EPYC), summing to 25 s.", "Our DFT code, HSE06 single point with band energies (5 atoms, 75 k-points, bands at 5 k-points): 60 s on 16 vCPUs (Intel Xeon).", "Our DFT code, r²SCAN single point with band energies (5 atoms, 147 k-points, bands at 4 k-points): 6 s on 4 vCPUs (Intel Xeon).", "Our DFT code, r²SCAN DFPT Γ-point phonons, permittivity and Born charges with their ground state (5 atoms, 100 k-points, 600-point k-mesh for the density and further k-points of its own for the field's response): 98 s on 4 vCPUs (Intel Xeon).", "pydefect, finite-size charge corrections, 14 runs: 2 to 4 s each on 4 vCPUs, summing to 36 s.", "Its runs, timed or not, include those on the perfect crystal, and any on an element, but not those behind its hull of competing phases."]}}